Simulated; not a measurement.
{"formula": "Ba2BiInTe5", "space_group": "Cmc2_1", "property": "spin–orbit splittings at the band edges", "method": {"name": "r²SCAN with spin–orbit coupling", "program": "dft", "known_error": "In our tests on 11 semiconductors with no atom heavier than tellurium, r²SCAN's split-off energies were typically 5% under the measured ones (in Carrier and Wei, arXiv:cond-mat/0403409), while its gaps are usually too narrow, and its spin splittings have had only one test against measurement (Sakano et al., arXiv:1205.3005)."}, "notes": ["The bands, and so the gap, were made self-consistent with spin–orbit coupling, with no atom moved.", "Coordinates of k are in the reciprocal axes of the conventional cell.", "The remaining notes are on the crystal's structure and ground state.", "The ground state's two gaps alone don't show whether spin–orbit coupling has inverted the bands.", "Without spin–orbit coupling, the gap in r²SCAN+rVV10 of a compound of Pb, Bi or Po can be far wider than the real one, as it is in PbTe and Bi₂Te₃.", "With spin–orbit coupling a gap in r²SCAN+rVV10 is usually too narrow, unless the bands are inverted, so it needn't be nearer the real one than the gap without."], "caution": "Some of these results are doubtful; see the notes after them.", "values": {"r²SCAN_gap_without_the_coupling_eV": 1.12, "r²SCAN_gap_with_the_coupling_eV": 0.92, "valence_top_at": "near k = (0, 0.04, 0)", "conduction_bottom_at": "near k = (0, 0.04, 0)", "valence_spin_splitting_meV": 8, "valence_spin_splitting_coefficient_α_eV_Å": 0.32, "conduction_spin_splitting_meV": 12, "conduction_spin_splitting_coefficient_α_eV_Å": 0.57}, "structure": {"cell": {"a": 4.601, "b": 20.481, "c": 14.047}, "sites": [["Ba", "4a", 0, 0.1135, 0], ["Ba", "4a", 0, 0.1278, 0.3732], ["Bi", "4a", 0, 0.2149, 0.6637], ["In", "4a", 0, 0.4377, 0.2452], ["Te", "4a", 0, 0.0473, 0.6294], ["Te", "4a", 0, 0.2837, 0.0166], ["Te", "4a", 0, 0.3086, 0.323], ["Te", "4a", 0, 0.3583, 0.6846], ["Te", "4a", 0, 0.4962, 0.916]], "relaxed_in": "r²SCAN+rVV10", "starting_structure": "a calculated one from the Alexandria database"}, "ground_state": {"method": "r²SCAN+rVV10", "program": "dft", "energy_above_hull_meV_per_atom": 0, "magnetic_order": "none"}, "notes_on_the_results": {"notes": ["In so narrow a gap the coupling may have inverted the bands, which this calculation doesn't check.", "Without the coupling, neither edge is a threefold level that lies clear of the other bands, so no split-off energy is given.", "Spins at the valence edge: the band's two branches lie 8.2 meV apart. The edge lies 0.013 Å⁻¹ from Γ, where time reversal makes them meet, and 2.4 meV higher than the band there. Near Γ they part by 2αk, with a linear coefficient α of 0.32 eV Å along [0 1 0], 0.19 along [1 0 0], and next to nothing at right angles to both. The spins keep mostly to one axis, along [1 0 0]. Their component along it makes up 93% of their squared length, with each direction of k weighted by its splitting squared. But the spin–orbit field that splits the branches keeps less to one axis than the spins do, since they follow it more fully along some axes than along others. The field's share, which is the largest α² over the sum of α² along α's three principal axes, is 74%, and counts as the overall share. Rashba's pattern makes up 75% of the spins' squared length, with the same weights.", "Spins at the conduction edge: the band's two branches lie 12 meV apart. The edge lies 0.013 Å⁻¹ from Γ, where time reversal makes them meet, and 2.7 meV lower than the band there. Near Γ they part by 2αk, with a linear coefficient α of 0.57 eV Å along [1 0 0], 0.25 along [0 1 0], and next to nothing at right angles to both. The spins circle round the point at right angles to k, in Rashba's pattern. Their component along any one axis makes up at most 75% of their squared length, with each direction of k weighted by its splitting squared. Rashba's pattern makes up 93% of the spins' squared length, with the same weights."]}, "run_times": {"this_property": ["r²SCAN single point (18 atoms, 20 k-points): 33 s on 4 vCPUs (AMD EPYC).", "r²SCAN single point (18 atoms, 81 k-points): 29 s on 16 vCPUs (AMD EPYC).", "r²SCAN single point with band energies, 2 runs (18 atoms, 20 k-points, bands at 27 k-points): 26 to 27 s each on 16 vCPUs (AMD EPYC).", "r²SCAN single point with band energies (18 atoms, 20 k-points, bands at 10 k-points): 54 s on 4 vCPUs (AMD EPYC).", "r²SCAN+SOC single point with band energies (18 atoms, 20 k-points, with a search for the band edges over many further k-points): 2.9 min on 16 vCPUs (AMD EPYC).", "Together these used 74 vCPU-minutes."]}}